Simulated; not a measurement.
{"formula": "CsMoCl6", "space_group": "R3m", "property": "magnetocrystalline anisotropy and orbital moments", "method": {"name": "r²SCAN with spin–orbit coupling, by second variation with a local stand-in for r²SCAN's exchange–correlation kernel in the spins' response", "program": "dft", "known_error": "On insulators with first-row d³ or high-spin d⁵ ions in our tests, it missed the measured anisotropy by up to 0.35 meV per magnetic atom."}, "notes": ["The finest k-mesh has 1,944 points, with 143 empty bands and a smearing of 0.1 eV.", "The remaining notes are on the crystal's structure and ground state.", "r²SCAN+U+rVV10 can choose the wrong magnetic order, or give one to a crystal that really has none.", "With a U, an order of the d orbitals can distort a crystal far more than it really does."], "caution": "Some of these results are doubtful; see the notes after them.", "structure": {"cell": {"a": 7.108, "c": 17.384}, "sites": [["Cs", "3a", 0, 0, 0], ["Mo", "3a", 0, 0, 0.249], ["Cl", "9b", 0.156, 0.844, 0.3265], ["Cl", "9b", 0.1769, 0.8231, 0.8389]], "relaxed_in": "r²SCAN+U+rVV10 (U = 2.7 eV on Mo)", "starting_structure": "a calculated one, made by putting other elements into a structure from the Materials Project or the Crystallography Open Database and relaxing it with the learned potential PET-OMat"}, "values": {"anisotropy_constant_MJ_per_m3": null}, "ground_state": {"method": "r²SCAN+U+rVV10", "program": "dft", "energy_above_hull_meV_per_atom": 38, "magnetic_order": "ferromagnetic"}, "notes_on_the_results": {"notes": ["None of the figures below is given as a value, since r²SCAN loses the gap that the crystal has in its ground state.", "Spin–orbit coupling is added to the collinear state by second variation. In r²SCAN the spin moments within atomic spheres are Mo 0.75 μB. This calculation leaves out the U, so its moments and gap differ from the ground state's.", "The spins come out lying in the plane at right angles to c. Along c they cost 0.111 meV per magnetic atom more, so K = −0.070 MJ/m³, to within about 0.008 from the k-points and their smearing.", "Orbital moments within atomic spheres, in second variation, with the spins along c and then along a, and positive where parallel to the atom's spin: Mo −0.158 and −0.162 μB.", "The remaining notes are on the crystal's structure and ground state.", "The crystal's structure is within 0.1 Å of space group F-43m.", "The crystal's relaxation began in space group F-43m with 8 atoms in the primitive cell, and didn't keep that symmetry.", "Another structure of this formula, one built by analogy with a form of CsWCl₆, in space group C2/c, lies 36 meV per atom below the crystal.", "The gap in r²SCAN+U+rVV10 may be too narrow, but a U on Mo or W can also open a gap in a crystal that is really a metal."]}, "run_times": {"this_property": ["r²SCAN single point with force-theorem magnetic anisotropy (8 atoms, 50 k-points, spin-polarised): 52 s on 4 vCPUs (AMD EPYC).", "r²SCAN single point with force-theorem magnetic anisotropy, 2 runs (8 atoms, 243 k-points, spin-polarised): 58 s and 2.2 min (1,944-point k-mesh for the non-self-consistent bands) on 16 vCPUs.", "pymatgen, Ewald sums of magnetic dipoles: 2 s on 4 vCPUs (AMD EPYC).", "Together these used 55 vCPU-minutes."]}}